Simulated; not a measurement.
{"formula": "GaN", "space_group": "P6_3mc", "property": "point defect", "of": {"defect": "Sr on Ga's site"}, "method": {"name": "r²SCAN supercell at one k-point, searched from several starting structures in PBEsol, corrected for its size, and set against HSE06's band edges, with the energies of the states that are stable or nearly so from a larger supercell of 140 atoms", "program": "VASP 6.6.1, with our DFT code for the band edges and the permittivity, and pydefect 0.10.1 for the correction", "known_error": "Twenty-four acceptors' levels were 0.26 eV from measured ones on average, and mostly too deep, and localised holes were up to 0.8 eV too deep; formation energies were 0.5 eV off for Schottky and Frenkel pairs, nearly all in halides, and a like calculation of neutral oxygen vacancies was 0.8 eV off; those tests had no larger supercell, with which 21 acceptors' error fell from 0.22 to 0.16 eV."}, "notes": ["Charges from +1 to −1 were calculated, in a supercell of 72 atoms whose images lie 9.5 Å apart. There, at one mean-value k-point, away from Γ, VASP relaxed eleven defect structures with PBEsol, and then, with r²SCAN, the best at each charge that the defect held. A relaxation stops, often at its first step in the second functional, once it is predicted to gain under 4 meV more in the first or 8 meV in the second, and that gain is counted. One that runs out of steps may have up to 50 meV left. The size correction (after Kumagai and Oba) uses a static permittivity of 9.6 to 10.6 by axis.", "Each charge's spin was chosen at a k-point that splits degenerate levels, and in PBEsol unless another came close there, so a higher one may be the true one. Only the nearest neighbours are listed, so longer bonds may be left out. HSE06 often makes so wide a gap too narrow, by a few tenths of an eV or, in the widest, by over 2 eV, so levels may lie further from one edge or both than is given, and one just inside the true gap may be missed. The edges' error also passes into the formation energies of charged states, and of those with a shallow or localised carrier.", "The remaining notes are on the crystal's structure and ground state.", "The gap in r²SCAN is typically 20 to 30% too narrow, by our tests."], "caution": "Some of these results are doubtful; see the notes after them.", "values": {"host_band_gap_eV": 3.2, "stable_charges": [0, -1], "further_charges_may_be_stable": true, "transition_levels": [{"charges": "0/-1", "above_valence_band_eV": 0.92, "below_conduction_band_eV": 2.28, "kind": "hole localised at the defect"}], "formation_energy_with_fermi_level_at_valence_band_top_eV": {"0": 4.5, "-1": 5.42}, "formation_energy_with_fermi_level_in_mid_gap_eV": 3.82, "growth_for_these_energies": {"favours_the_defect": "most", "chemical_potentials_from_elements_at_0_K_eV": {"Sr": -1.29, "Ga": -0.28}, "in_equilibrium_with": ["N₂ gas at 1000 K and 1 bar", "solid SrGa₄ from the Materials Project"]}, "unpaired_electrons": {"0": 1, "-1": 0}, "capture_of_a_carrier": {"charge_before": 0, "captures": "electron", "zero_phonon_line_eV": 2.28, "relaxation_energy_eV": 0.52, "mean_phonon_energy_meV": 55, "huang_rhys_factor": 9.4, "classical_barrier_to_nonradiative_capture_eV": 1.51, "emission_peak_if_radiative_eV": 1.76, "emission_width_at_300_K_eV": 0.45}}, "structure": {"cell": {"a": 3.183, "c": 5.183}, "sites": [["Ga", "2b", "1/3", "2/3", 0], ["N", "2b", "1/3", "2/3", 0.3768]], "relaxed_in": "r²SCAN", "starting_structure": "a calculated one from the Materials Project"}, "ground_state": {"method": "r²SCAN", "program": "our DFT code", "energy_above_hull_meV_per_atom": 0, "magnetic_order": "none"}, "notes_on_the_results": {"notes": ["Aligned by the mean electrostatic potential, HSE06's valence-band top lies 0.56 eV below r²SCAN's, and its conduction-band bottom 0.30 eV above r²SCAN's, whose gap is 2.34 eV with the supercell's settings. Unless it is said below, a deep level stays put while those edges move, so its depth changes by that edge's shift.", "With r²SCAN, VASP also relaxed the states that are stable or nearly so in a larger supercell, of 140 atoms whose images lie 12.2 Å apart, and corrected them likewise. That changed their energies by +0.08 eV at +1, −0.02 eV at 0, +0.03 eV at 0 with the hole trapped, −0.22 eV at 0 with the hole trapped in another way and −0.33 eV at −1. The results include those changes, while the structures, the relaxation that follows a capture and any other state's energy are the first cell's. Counting from the valence-band top, the first cell alone gave (+1/0) unsettled at 0.54 eV; (0/−1) at 1.22 eV. A still larger cell might move (0/−1) and the formation energy by up to as much again, either way.", "At the level (0/−1) the hole is localised on a single N (one with 3 Ga and 1 Sr neighbours). Its energy is taken from the orbital that it empties, in the distorted cell with that orbital filled, since r²SCAN would spread it out, and moves with the valence-band top from r²SCAN to HSE06.", "At a charge of −1, it has 4 N at 2.31 to 2.36 Å, where Ga had 4 N at 1.95 Å. At a charge of +1, with two unpaired electrons and 61% of the atoms' spin on three N, it has 4 N at 2.34 Å, where Ga had 4 N at 1.95 Å. At a charge of 0 the defect has the localised hole. 54% of its orbital is on one N, with 10% on one Sr nearby. The N's 3 bonds to Ga, of 1.88 Å, lengthen by 0.07 Å, and its bond to Sr, of 2.36 Å, shortens by 0.04 Å.", "At a charge of 0 the defect can capture an electron from the conduction-band bottom, which frees 2.28 eV. The atoms then move, by 2.1 amu^½ Å in mass-weighted distance, and give 0.52 eV to phonons, so the emission peaks at 1.76 eV. Of that relaxation, 0.17 eV is the correction for the cell's size, mostly for the ions' polarisation beyond it. The motion and its forces are only those within the cell. By the forces that set off that motion, the phonons' mean energy is 55 meV, and so the Huang–Rhys factor is 9.4. That makes the band 0.40 eV wide at half its height in the cold, and 0.45 eV at 300 K. The two states' parabolas cross 1.5 eV up, which is the classical barrier to capture without light. Any error in HSE06's gap passes into these energies. Stiff modes rule the phonons' mean energy, so the Huang–Rhys factor is a lower bound. In our tests in GaN, this method's emission peaks were 0.15 to 0.9 eV too low.", "The energy at a charge of +1 turns on whether one of its orbitals shifts with a band edge from r²SCAN to HSE06, so neither that nor its levels are settled. Whether a charge more positive than 0 is stable isn't known, since that turns on an energy that this method can't give.", "These numbers aren't settled, and are only for information. With the Fermi level at the valence-band top, the formation energy came out at 4.07 eV at a charge of +1. Counted from the valence-band top, the runs put the level (+1/0) at 0.43 eV.", "N₂ is taken as no richer than at 1000 K and 1 bar, and all else is at 0 K. The supercell's shape and volume were held, and the strain around this Sr reaches its images, so the formation energies may be too high or too low.", "The functionals r²SCAN, HSE06 and DD-RSH-CAM agree that this defect can turn negative (an acceptor level), but not on whether it can also turn positive (a donor level): in r²SCAN it is stable at a charge of 0 and −1; in HSE06 and DD-RSH-CAM at +1, 0 and −1. A level counts here however deep it is, and needn't dope the crystal. In r²SCAN a state at a disputed charge isn't counted, so that difference may not be real. Further charges may be stable in r²SCAN. Of the levels that can be compared, (+1/0) differs most: HSE06 and DD-RSH-CAM put it 3% and 18% of the way up their gaps, and differ by 15% of the gap. These results aren't independent: each hybrid starts from r²SCAN's structures and spins and tries no other charge, and r²SCAN takes HSE06's band edges.", "Across a series of dopants on Ga's site in this crystal, r²SCAN, HSE06 and DD-RSH-CAM mostly agree on the trend of the levels that all three give as values. Among 13 dopants, 24 pairs of those levels have the same charges and lie at least 5% of the gap apart in some functional, and all three put 23 of these pairs in the same order. That leaves out any level that one of them doesn't settle, on which they may agree less. On whether a dopant can turn positive, negative, both or neither anywhere in the gap, they agree for 11 of the 13 whose stable charges all three give."]}, "run_times": {"this_property": ["Our DFT code, r²SCAN single point (4 atoms, 245 k-points): 5 s on 4 vCPUs (AMD EPYC).", "Our DFT code, HSE06 single point (4 atoms, 245 k-points): 9 s on 16 vCPUs (AMD EPYC).", "Our DFT code, r²SCAN single point with band energies (4 atoms, 486 k-points, bands at 4 k-points): 3 s on 4 vCPUs (AMD EPYC).", "Our DFT code, r²SCAN DFPT Γ-point phonons, permittivity and Born charges with their ground state (4 atoms, 486 k-points, further k-points of its own for the field's response): 17 s on 4 vCPUs (AMD EPYC).", "pydefect, finite-size charge corrections, 21 runs: 2 to 4 s each on 4 vCPUs (AMD EPYC), summing to 55 s.", "Its runs, timed or not, include those on the perfect crystal, and any on an element, but not those behind its hull of competing phases."]}}